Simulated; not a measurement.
{"formula": "Cu2Zn(SO3)2·2H2O", "space_group": "P2_1/c", "property": "a calculation that gave no result", "of": {"calculation": "Bader's analysis"}, "method": {"name": "Bader's analysis, for the crystal as relaxed in r²SCAN", "program": "dft"}, "notes": ["The remaining notes are on the crystal's structure and ground state.", "r²SCAN binds monovalent Cu in oxides too weakly against divalent Cu and the metal, by about 0.1 eV for each Cu atom in our test against measurement. So it makes Cu₂O unstable against CuO and Cu, though the real one is stable.", "r²SCAN puts Cu's and Ag's filled d levels too high, so such a compound's gap is typically 0.8 to 1.5 eV too narrow, and can close."], "structure": {"cell": {"a": 5.607, "b": 7.781, "c": 9.621, "beta": 123.03}, "sites": [["Cu", "4e", 0.1924, 0.1202, 0.4521], ["Zn", "2a", 0, 0, 0], ["H", "4e", 0.504, 0.6109, 0.6253], ["H", "4e", 0.4757, 0.5873, 0.3545], ["S", "4e", 0.1274, 0.632, 0.8644], ["O", "4e", 0.0404, 0.242, 0.5851], ["O", "4e", 0.0491, 0.1424, 0.825], ["O", "4e", 0.3999, 0.731, 0.9244], ["O", "4e", 0.4302, 0.5147, 0.6551]], "relaxed_in": "r²SCAN", "starting_structure": "a measured one from the Crystallography Open Database"}, "ground_state": {"method": "r²SCAN", "program": "dft", "energy_above_hull_meV_per_atom": 89, "magnetic_order": "none"}, "notes_on_the_results": {"notes": ["The DFT code has no result, since this run didn't finish."]}, "run_times": {"this_calculation": ["r²SCAN single point with Bader charges, stopped by an error, 3 runs (34 atoms, 112 k-points): 4.0 to 6.9 min each on 16 vCPUs (AMD EPYC), summing to 18 min."]}}